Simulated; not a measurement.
{"formula": "TlCdF3", "space_group": "R3c", "property": "spin–orbit splittings at the band edges", "method": {"name": "r²SCAN with spin–orbit coupling", "program": "dft", "known_error": "In our tests on 11 semiconductors with no atom heavier than tellurium, r²SCAN's split-off energies were typically 5% under the measured ones (in Carrier and Wei, arXiv:cond-mat/0403409), while its gaps are usually too narrow, and its spin splittings have had only one test against measurement (Sakano et al., arXiv:1205.3005)."}, "notes": ["The bands, and so the gap, were made self-consistent with spin–orbit coupling, with no atom moved.", "Coordinates of k are in the reciprocal axes of the conventional cell.", "The remaining notes are on the crystal's structure and ground state.", "Without spin–orbit coupling, the gap in r²SCAN of a halide of Tl or Pb is typically about 10% too narrow.", "With spin–orbit coupling a gap in r²SCAN is usually too narrow, so it needn't be nearer the real one than the gap without."], "structure": {"cell": {"a": 6.246, "c": 15.04}, "sites": [["Tl", "6a", 0, 0, 0], ["Cd", "6a", 0, 0, 0.2466], ["F", "18b", 0.1157, 0.338, 0.3269]], "relaxed_in": "r²SCAN", "starting_structure": "a calculated one from the Alexandria database"}, "values": {"r²SCAN_gap_without_the_coupling_eV": 4.39, "r²SCAN_gap_with_the_coupling_eV": 4.24, "valence_top_at": "zone-boundary point k = (0, 0.5, 1)", "conduction_bottom_at": "zone-boundary point k = (0, 0.5, 1)", "valence_spin_splitting_meV": 0, "valence_spin_splitting_coefficient_α_eV_Å": "under 0.05", "conduction_spin_splitting_meV": 0, "conduction_spin_splitting_coefficient_α_eV_Å": "under 0.05"}, "ground_state": {"method": "r²SCAN", "program": "dft", "energy_above_hull_meV_per_atom": 0, "magnetic_order": "none"}, "notes_on_the_results": {"notes": ["Without the coupling, the valence edge at the zone-boundary point k = (0, 0.5, 1) has three levels within 251 meV. With it, the second pair of levels there lies 131 meV lower than the first, and the third 250 meV lower. The closest fit to one threefold level has a split-off energy of under 1 meV. That doesn't count as a value, since unrelated levels can fit so small an energy by chance.", "Without the coupling, the conduction edge isn't a threefold level that lies clear of the other bands, so it gets no split-off energy.", "Spins at the valence edge: the band's two branches lie within 1 meV of each other. Near the zone-boundary point k = (0, 0.5, 1) they have no splitting that is linear in k, or one with a coefficient under 0.05 eV Å. The fit gives about 0.005, which is too small to be resolved here.", "Spins at the conduction edge: the band's two branches lie within 1 meV of each other. Near the zone-boundary point k = (0, 0.5, 1) they have no splitting that is linear in k, or one with a coefficient under 0.05 eV Å. The fit gives about 0.008, which is too small to be resolved here."]}, "run_times": {"this_property": ["r²SCAN+SOC single point with band energies (10 atoms, 4×4×4 k-mesh, with a search for the band edges over many further k-points): 32 s on 16 vCPUs (Intel Xeon)."]}}